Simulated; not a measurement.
{"formula": "NaMgMn2O4", "space_group": "P-1", "property": "orbital make-up of the electronic states", "method": {"name": "r²SCAN+U (U = 1.7 eV on Mn), with Löwdin's projections of the states", "program": "our DFT code", "known_error": "In our tests on eleven compounds of Cr to Ni, VASP's U, which acts on other orbitals than our DFT code's, gave the d states 1 to 9 points more of the valence edge, in one made the lowest empty state another band's, and moved the d states' centre up by up to 0.4 eV and the anion's p down by up to 0.6 in the five where those were compared, while another choice of orbitals often changes a share by 10 to 60% of itself."}, "notes": ["Our DFT code projects the states on free atoms' orbitals, made orthogonal by Löwdin's method, and our own script averages over energy, so counts and shares are approximate.", "A shell's centre is the mean energy of the middle 80% of its filled states, over all its element's atoms, and its marks are the means around their 10% and 90% points. Its count includes its share of the bonds, so a formally empty shell has one too.", "What a shell has below the lowest energy that is counted, as in the 2s bands of N, O and F, is left out, so its count can be short.", "Energies are from the valence-band top, and states are counted down to −12 eV. A shell may have gaps between its marks, so its centre is a mean and needn't be a level. Weight in a distant band can pull a mark far out, and the centre too.", "The U lowers the filled states of the shell that it acts on and raises the empty ones, so these figures depend on its size.", "The shares of the highest filled and the lowest empty state are means over any states that are degenerate with them. Those within 0.3 eV can differ, since a flatter band nearby can outweigh that state.", "The rest of the states lies in shells that aren't named, such as most elements' outer s, or in no orbital, as between the atoms. Most metals' empty p shells aren't projected on, so their neighbours' counts and shares take in part of that weight.", "The remaining notes are on the crystal's structure and ground state.", "In our tests on oxides of divalent Mn or Ni, the gap in r²SCAN with a U was mostly too narrow, by up to 1.8 eV.", "r²SCAN+U can choose the wrong magnetic order, or give one to a crystal that really has none."], "caution": "The crystal's structure or ground state is in some doubt; see the notes after the results.", "structure": {"cell": {"a": 3.097, "b": 5.25, "c": 5.348, "alpha": 107.21, "beta": 92.16, "gamma": 92.4}, "sites": [["Na", "1a", 0, 0, 0], ["Mg", "1f", 0.5, 0, 0.5], ["Mn", "1e", 0.5, 0.5, 0], ["Mn", "1g", 0, 0.5, 0.5], ["O", "2i", 0.0034, 0.2569, 0.7199], ["O", "2i", 0.4553, 0.7301, 0.7219]], "relaxed_in": "r²SCAN+U (U = 1.7 eV on Mn)", "starting_structure": "a calculated one from the Materials Project"}, "values": {"filled_shells": {"Mn 3d": {"electrons_per_atom": 5.1, "centre_eV": -3.46, "lower_mark_eV": -5.7, "upper_mark_eV": -1.0}, "O 2p": {"electrons_per_atom": 5.3, "centre_eV": -3.73, "lower_mark_eV": -5.7, "upper_mark_eV": -1.6}}, "shares_within_0.3_eV_of_the_valence_band_top_percent": {"O 2p": 51, "Mn 3d": 46, "the rest": 3}, "shares_within_0.3_eV_of_the_conduction_band_bottom_percent": {"Mn 3d": 53, "O 2p": 39, "the rest": 8}, "shares_of_the_highest_filled_state_percent": {"O 2p": 53, "Mn 3d": 45, "the rest": 2}, "shares_of_the_lowest_empty_state_percent": {"Mn 3d": 55, "O 2p": 35, "the rest": 11}}, "ground_state": {"method": "r²SCAN+U", "program": "our DFT code", "energy_above_hull_meV_per_atom": 33, "magnetic_order": "antiferromagnetic"}, "notes_on_the_results": {"notes": ["The remaining notes are on the crystal's structure and ground state.", "The electrons with a U may settle in several states, and this is the lowest that a search found in this cell."]}, "run_times": {"this_property": ["Our DFT code, r²SCAN+U single point with density of states (16 atoms, 5×5×5 k-mesh, 1,210-point k-mesh for the density of states, spin-polarised): 63 s on 16 vCPUs (Intel Xeon)."]}}